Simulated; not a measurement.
{"material": "amorphous SiO₂/largely crystalline HfO₂ with an oxide layer of 50% Ho and 50% Tl", "family": "dipole layers between amorphous silica and largely crystalline hafnia", "design": {"dopant": "Ho", "codopant": "Tl", "share": 50}, "added_cations_1e14_per_cm2": {"Ho": 3.63, "Tl": 3.63}, "method": "Learned potentials made this structure. NEP89 quenched the two films, and PET-MAD relaxed them, and then, with every mass set to 25 u, melted the middle of the stack at 5000 K, held it at 3200 K for 4.5 ps, cooled it to 1400 K in 9 ps and then to 100 K, and relaxed it. r²SCAN in our DFT code at 500 eV (PAW, Γ point, dipole correction) then relaxed it for up to 12 steps, towards 0.12 eV/Å. Atoms tagged 0 stayed where the potentials put them, and those tagged 2 moved as one body. The undoped stacks' and crystalline oxides' values were calculated beforehand in our DFT code, with the same PAW files. A threshold shift is the vacuum step of a blank, which is the same stack with a layer of HfO₂, less this stack's. The learned potential is poor for open 4f shells, so it melted Y in place of Ho, and only the DFT relaxation tells the two apart. There Ho is trivalent, with its 4f electrons held in the core, so their levels are left out of the gap.", "check_against_measurements": "This method missed its check: for six elements, differences between mean shifts were 0.32 V off, where 0.25 was allowed and predicting no change gives 0.44. That supports a large change's direction, and not its size. The other quantities are unchecked. No measured shift was compared for Ho. No measured shift was compared for Tl.", "limits": "There is no silicon channel, gate metal or fixed charge, and the layer was put at the interface by hand. The potentials have no explicit long-range electrostatics. PET-MAD's energies favour large dipoles more than r²SCAN's do, so it probably exaggerates differences between layers. The slab's free faces can set its gap. The melt's height is fixed by an assumed volume for each oxide, which the added thickness mostly repeats.", "note": "This is one small glass. Its step scatters from glass to glass by 0.6 to 1.2 V, depending on the layer, so only the mean of many is a prediction. A state's shares are as our DFT code divides it among the atoms, and another division would give other shares.", "caution": "Some of these results are doubtful; see the notes after them.", "zero_of_the_shifts": "The blank only adds HfO₂ to HfO₂, which should shift nothing, yet its vacuum step lies 0.26 ± 0.05 V from that of the stack with no layer, for an unknown cause. So the zero of these shifts is unsure by about that much, and those from the blank were mostly more negative than the measured ones.", "threshold_shift_of_all_cells_V": {"mean": -0.807, "standard_error": 0.076, "cells": 126, "mean_from_the_stack_with_no_layer": -0.536}, "r2SCAN": {"vacuum_step_hafnia_less_silica_eV": -0.706, "slab_gap_eV": 3.258, "highest_filled_state_shares": {"O": 0.63, "Si": 0.03, "Hf": 0.0, "Tl": 0.32, "Ho": 0.02}, "lowest_empty_state_shares": {"O": 0.3, "Si": 0.02, "Hf": 0.03, "Tl": 0.65, "Ho": 0.0}, "threshold_shift_V": -0.921, "largest_force_left_eV_per_angstrom": 0.073, "dopants": {"Ho": {"effective_coordination_number": 4.76, "oxygen_bond_angstrom": 2.204, "share_of_its_oxygens_on_Si": 0.73, "share_of_its_oxygens_on_Hf": 0.2}, "Tl": {"effective_coordination_number": 2.53, "oxygen_bond_angstrom": 2.505, "share_of_its_oxygens_on_Si": 0.89, "share_of_its_oxygens_on_Hf": 0.11}}, "Si_O_Si_bridges": 41, "oxygens_on_one_Si": 14, "O_O_bonds": 0}, "structure_from_the_learned_potentials": {"cell_angstrom": [10.5, 10.5, 29.0], "elements": "O O O Si O Si Si Si O O O O O O Si O Si Si O O O O O O Si O Si O O Si Si Si O Si O O O Si Si O O O O O O O O Si O O O Si O Si O O O O O O Si O Si O Si O Si O Si O Si O O O O O O O Hf O O O O O O Hf Hf Hf O Hf O Hf O O Hf O O O O O O O O O O Hf O O Hf O O O O Hf O Hf Hf O O O O Hf O Hf O O Hf O O O Hf Hf O O Hf Hf Hf Hf O Hf Hf O O Hf O O Tl O Tl Tl O Ho O O Tl O Ho Ho O Ho", "tags": "1010001111111110011110001100010101011111001110111010111000000010011100001121121121221222111112221212112112221122111122222121122111112122222122211111111111111111", "positions_angstrom": [[5.488, 5.118, 9.766], [4.009, 0.845, 5.736], [3.077, 1.196, 12.968], [4.506, 9.771, 5.851], [3.148, 3.468, 6.203], [2.521, 4.906, 6.8], [3.863, 5.013, 9.651], [8.945, 2.996, 9.209], [5.166, 10.095, 12.4], [0.738, 5.346, 10.84], [9.724, 4.133, 12.644], [8.95, 7.065, 12.512], [3.213, 6.141, 10.582], [9.54, 8.61, 10.28], [4.326, 0.336, 13.643], [4.399, 2.02, 8.096], [7.486, 9.611, 6.042], [3.897, 2.078, 9.702], [9.001, 9.886, 14.924], [2.708, 1.16, 10.37], [7.602, 9.105, 11.791], [7.993, 0.663, 5.901], [10.472, 0.589, 6.285], [8.596, 8.468, 5.628], [6.372, 10.098, 11.351], [5.774, 6.904, 11.659], [9.773, 7.464, 6.184], [3.448, 8.718, 5.14], [9.188, 4.302, 8.313], [1.927, 1.406, 11.835], [3.411, 1.947, 6.798], [9.5, 3.517, 14.215], [0.634, 7.739, 5.294], [0.317, 3.905, 11.432], [2.069, 1.305, 7.457], [9.652, 7.848, 16.462], [3.185, 4.121, 19.899], [8.49, 7.826, 11.197], [1.711, 6.701, 10.913], [7.553, 3.106, 10.004], [2.666, 6.396, 6.092], [0.243, 10.16, 8.681], [0.581, 0.596, 12.171], [3.386, 3.552, 10.08], [1.686, 7.408, 12.32], [9.349, 5.873, 6.111], [7.752, 6.711, 10.211], [8.49, 8.993, 16.166], [1.364, 7.715, 9.663], [8.902, 1.745, 8.179], [5.254, 1.879, 10.552], [9.834, 4.478, 6.825], [6.52, 3.447, 12.393], [6.63, 2.456, 11.153], [10.131, 2.946, 10.304], [1.863, 9.152, 6.98], [10.144, 7.732, 7.761], [6.03, 9.548, 5.269], [9.42, 3.087, 6.019], [0.948, 4.583, 6.974], [9.185, 1.55, 6.579], [3.348, 5.159, 8.157], [6.096, 6.596, 10.124], [7.209, 9.273, 7.605], [2.166, 7.961, 5.865], [5.92, 9.791, 9.83], [0.115, 8.558, 9.081], [7.296, 0.986, 11.579], [1.078, 0.036, 7.341], [4.611, 9.432, 7.449], [5.838, 8.989, 8.403], [5.655, 7.423, 8.792], [0.677, 2.386, 18.226], [3.472, 2.352, 18.079], [1.764, 4.179, 23.808], [7.148, 8.149, 15.919], [8.446, 7.747, 19.614], [4.203, 0.67, 23.858], [9.888, 0.722, 18.523], [8.703, 2.45, 18.16], [1.8, 2.432, 21.851], [5.905, 0.618, 20.238], [1.763, 0.679, 23.804], [7.016, 7.674, 23.809], [0.637, 0.675, 20.18], [5.641, 4.173, 22.335], [0.393, 4.176, 22.332], [8.309, 5.922, 23.432], [8.677, 5.703, 18.022], [7.312, 2.415, 19.716], [5.832, 9.445, 18.279], [2.149, 5.869, 19.72], [6.092, 6.286, 18.153], [4.206, 4.172, 23.859], [5.641, 0.671, 22.336], [9.454, 0.675, 23.86], [3.197, 7.675, 20.035], [1.802, 9.424, 21.85], [5.689, 4.162, 16.565], [9.457, 4.174, 23.858], [0.357, 3.362, 15.007], [0.699, 7.628, 20.159], [9.772, 2.427, 22.042], [0.509, 9.411, 18.308], [0.661, 4.135, 20.195], [8.307, 9.422, 23.434], [9.777, 9.427, 22.045], [4.524, 2.422, 22.045], [7.258, 9.442, 19.669], [5.937, 2.207, 18.308], [7.051, 5.925, 21.849], [9.775, 5.924, 22.039], [0.727, 5.811, 18.231], [4.721, 4.058, 18.29], [5.931, 7.704, 20.224], [9.908, 4.093, 18.594], [8.306, 2.424, 23.435], [4.526, 9.421, 22.042], [7.052, 9.418, 21.851], [7.016, 4.176, 23.805], [1.765, 7.673, 23.802], [4.61, 0.641, 18.626], [1.802, 5.921, 21.846], [10.045, 7.476, 18.367], [6.082, 5.475, 14.306], [4.526, 5.922, 22.042], [0.39, 0.678, 22.335], [3.588, 5.942, 18.175], [8.467, 4.175, 20.025], [5.94, 4.231, 20.002], [1.978, 9.396, 19.734], [2.081, 2.42, 19.704], [9.457, 7.672, 23.855], [8.479, 9.858, 17.636], [0.393, 7.673, 22.33], [5.644, 7.671, 22.335], [3.057, 5.921, 23.431], [3.056, 2.424, 23.434], [4.206, 7.671, 23.859], [7.327, 5.932, 19.698], [3.057, 9.42, 23.433], [7.049, 2.422, 21.852], [7.013, 0.673, 23.805], [4.612, 7.722, 18.617], [8.582, 2.17, 14.034], [8.446, 0.615, 19.932], [1.787, 10.388, 15.728], [3.354, 9.412, 18.142], [3.985, 7.279, 13.632], [2.612, 3.676, 14.655], [1.556, 3.026, 12.007], [7.316, 5.532, 12.671], [5.249, 1.419, 14.389], [3.7, 9.705, 14.585], [0.358, 6.713, 14.175], [3.165, 0.659, 20.02], [7.122, 6.007, 16.175], [6.401, 3.168, 14.71], [8.412, 4.584, 14.821], [9.118, 0.307, 13.039]]}, "structure_after_r2SCAN": {"cell_angstrom": [10.5, 10.5, 29.0], "elements": "O O O Si O Si Si Si O O O O O O Si O Si Si O O O O O O Si O Si O O Si Si Si O Si O O O Si Si O O O O O O O O Si O O O Si O Si O O O O O O Si O Si O Si O Si O Si O Si O O O O O O O Hf O O O O O O Hf Hf Hf O Hf O Hf O O Hf O O O O O O O O O O Hf O O Hf O O O O Hf O Hf Hf O O O O Hf O Hf O O Hf O O O Hf Hf O O Hf Hf Hf Hf O Hf Hf O O Hf O O Tl O Tl Tl O Ho O O Tl O Ho Ho O Ho", "tags": "1010001111111110011110001100010101011111001110111010111000000010011100001121121121221222111112221212112112221122111122222121122111112122222122211111111111111111", "positions_angstrom": [[5.589, 5.058, 9.612], [4.009, 0.845, 5.736], [3.191, 1.053, 12.964], [4.506, 9.771, 5.851], [3.148, 3.468, 6.203], [2.521, 4.906, 6.8], [3.958, 4.993, 9.613], [9.073, 2.978, 9.205], [5.238, 9.932, 12.355], [0.927, 5.278, 10.845], [9.875, 3.916, 12.523], [9.014, 6.832, 12.367], [3.356, 6.146, 10.554], [9.663, 8.566, 10.331], [4.426, 0.152, 13.614], [4.399, 2.02, 8.096], [7.486, 9.611, 6.042], [3.992, 2.064, 9.7], [9.302, 9.538, 14.69], [2.844, 1.1, 10.35], [7.662, 8.944, 11.736], [7.993, 0.663, 5.901], [10.472, 0.589, 6.285], [8.596, 8.468, 5.628], [6.453, 9.964, 11.33], [5.978, 6.706, 11.581], [9.773, 7.464, 6.184], [3.448, 8.718, 5.14], [9.188, 4.302, 8.313], [2.067, 1.301, 11.813], [3.411, 1.947, 6.798], [9.655, 3.257, 14.066], [0.634, 7.739, 5.294], [0.516, 3.8, 11.352], [2.069, 1.305, 7.457], [9.924, 7.45, 16.207], [3.544, 3.655, 19.673], [8.564, 7.684, 11.11], [1.836, 6.689, 10.857], [7.767, 3.07, 10.131], [2.666, 6.396, 6.092], [0.243, 10.16, 8.681], [0.718, 0.484, 12.092], [3.5, 3.541, 10.101], [1.783, 7.444, 12.234], [9.349, 5.873, 6.111], [7.866, 6.713, 9.972], [8.781, 8.624, 15.922], [1.442, 7.659, 9.578], [8.902, 1.745, 8.179], [5.392, 1.84, 10.459], [9.834, 4.478, 6.825], [6.577, 3.276, 12.382], [6.756, 2.321, 11.132], [10.384, 2.907, 10.141], [1.863, 9.152, 6.98], [10.144, 7.732, 7.761], [6.03, 9.548, 5.269], [9.42, 3.087, 6.019], [0.948, 4.583, 6.974], [9.185, 1.55, 6.579], [3.348, 5.159, 8.157], [6.228, 6.51, 10.011], [7.209, 9.273, 7.605], [2.166, 7.961, 5.865], [5.947, 9.769, 9.818], [0.176, 8.539, 9.072], [7.387, 0.838, 11.538], [1.078, 0.036, 7.341], [4.611, 9.432, 7.449], [5.838, 8.989, 8.403], [5.655, 7.423, 8.792], [1.037, 1.924, 17.963], [3.814, 1.897, 17.831], [2.156, 3.709, 23.553], [7.427, 7.811, 15.662], [8.814, 7.305, 19.353], [4.594, 0.2, 23.602], [10.237, 0.27, 18.274], [9.054, 1.989, 17.912], [2.191, 1.962, 21.596], [6.276, 0.156, 19.978], [2.154, 0.209, 23.549], [7.407, 7.203, 23.553], [1.015, 0.214, 19.917], [6.032, 3.703, 22.079], [0.784, 3.705, 22.077], [8.7, 5.452, 23.177], [9.031, 5.266, 17.772], [7.682, 1.956, 19.464], [6.182, 8.979, 18.044], [2.498, 5.406, 19.46], [6.452, 5.883, 17.958], [4.597, 3.702, 23.603], [6.032, 0.201, 22.08], [9.845, 0.204, 23.605], [3.549, 7.211, 19.813], [2.193, 8.953, 21.595], [6.069, 3.802, 16.435], [9.848, 3.704, 23.603], [0.468, 3.109, 14.932], [1.056, 7.147, 19.888], [10.163, 1.956, 21.787], [0.845, 8.942, 18.056], [1.026, 3.678, 19.919], [8.698, 8.951, 23.178], [10.168, 8.957, 21.789], [4.915, 1.951, 21.79], [7.616, 8.995, 19.426], [6.284, 1.753, 18.074], [7.442, 5.454, 21.594], [10.166, 5.454, 21.784], [1.091, 5.354, 17.943], [5.062, 3.582, 18.107], [6.303, 7.256, 19.994], [10.264, 3.636, 18.313], [8.697, 1.954, 23.18], [4.917, 8.95, 21.787], [7.443, 8.948, 21.596], [7.407, 3.706, 23.55], [2.156, 7.202, 23.547], [4.965, 0.172, 18.371], [2.193, 5.45, 21.591], [10.393, 7.008, 18.103], [6.205, 5.244, 14.256], [4.917, 5.451, 21.787], [0.781, 0.207, 22.08], [3.945, 5.479, 17.951], [8.841, 3.719, 19.757], [6.317, 3.771, 19.772], [2.332, 8.934, 19.475], [2.438, 1.953, 19.448], [9.848, 7.202, 23.6], [8.797, 9.464, 17.386], [0.784, 7.203, 22.075], [6.035, 7.201, 22.08], [3.448, 5.451, 23.175], [3.447, 1.953, 23.178], [4.597, 7.201, 23.604], [7.702, 5.485, 19.461], [3.448, 8.95, 23.177], [7.44, 1.952, 21.597], [7.404, 0.202, 23.55], [4.956, 7.27, 18.408], [8.748, 1.902, 13.88], [8.82, 0.16, 19.699], [1.831, 10.162, 15.542], [3.692, 8.943, 17.91], [4.179, 7.111, 13.553], [2.758, 3.412, 14.751], [1.724, 2.918, 11.981], [7.395, 5.326, 12.615], [5.39, 1.183, 14.364], [3.791, 9.508, 14.526], [0.533, 6.404, 13.979], [3.536, 0.197, 19.768], [7.412, 5.686, 16.012], [6.609, 2.882, 14.588], [8.556, 4.323, 14.63], [9.281, 0.07, 12.873]]}, "notes_on_the_results": {"known_limit": "Where our DFT code holds a lanthanide's 4f shell in the core, it uses pslibrary's PAW files with an added f projector. That projector was set by agreement with VASP, so a repeat in VASP isn't wholly independent. "}, "run_times": ["melt and quench of 2 cells with the learned potential PET-MAD, 64 runs (160 atoms): 2,707 to 10,926 s each on 4 vCPUs (AMD EPYC, Intel Xeon).", "r²SCAN relaxation in our DFT code, 126 runs (160 atoms): 123 to 1,698 s each on 16 vCPUs (AMD EPYC, Intel Xeon).", "HSE06 single point in our DFT code, 4 runs (160 atoms): 469 to 783 s each on 16 vCPUs (AMD EPYC, Intel Xeon)."]}